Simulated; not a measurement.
{"formula": "K3Bi2(AsO4)3", "space_group": "C2/c", "property": "band gap", "method": {"name": "HSE06, without phonons or spin–orbit coupling, but for the values that name the coupling", "program": "dft", "known_error": "In our tests on 56 compounds of Tl, Pb or Bi, HSE06 without spin–orbit coupling missed the measured gap by 0.5 eV on average, and was usually too wide."}, "notes": ["HSE06's band edges were sought on its k-mesh, at points where the ground state's bands lie at or near their edges, and where its own levels pointed to a narrower gap. So a place that symmetry doesn't fix is usually taken from those bands, and is only rough.", "The change that spin–orbit coupling makes to the gap is from HSE06 made self-consistent with it.", "HSE06's band edges weren't searched for again with the coupling, so its gap with that may really be narrower.", "In our tests on 16 gaps under 4 eV, HSE06 with the coupling was 0.2 eV narrower than measured on average, and it can be 1 eV narrower in an ionic crystal.", "Coordinates of k are in the reciprocal axes of the conventional cell."], "caution": "The crystal's structure or ground state is in some doubt; see the notes after the results.", "structure": {"cell": {"a": 14.01, "b": 13.782, "c": 7.026, "beta": 114.52}, "sites": [["K", "4a", 0, 0, 0], ["K", "4e", 0, 0.223, 0.25], ["K", "4e", 0, 0.4823, 0.25], ["Bi", "8f", 0.2361, 0.3553, 0.1654], ["As", "4e", 0, 0.7438, 0.25], ["As", "8f", 0.2429, 0.3921, 0.6398], ["O", "8f", 0.0678, 0.3339, 0.9517], ["O", "8f", 0.0739, 0.1852, 0.6705], ["O", "8f", 0.1464, 0.0655, 0.365], ["O", "8f", 0.168, 0.4814, 0.6692], ["O", "8f", 0.1721, 0.3343, 0.4084], ["O", "8f", 0.2301, 0.1876, 0.1565]], "relaxed_in": "r²SCAN", "starting_structure": "a measured one from the Crystallography Open Database"}, "values": {"band_gap_eV": 4.95, "gap_type": "direct", "valence_top_at": "near k = (0.56, 0, −0.52)", "conduction_bottom_at": "near k = (0.56, 0, −0.52)", "least_direct_gap_eV": 4.95, "band_gap_with_spin_orbit_eV": 4.25, "least_direct_gap_with_spin_orbit_eV": 4.25}, "ground_state": {"method": "r²SCAN", "program": "dft", "energy_above_hull_meV_per_atom": 0, "band_gap_eV": 4.11, "band_gap_with_spin_orbit_eV": 3.45, "magnetic_order": "none"}, "notes_on_the_results": {"notes": ["The remaining notes are on the crystal's structure and ground state.", "The ground state's band edges weren't searched for again with spin–orbit coupling, so its gap with that may be too wide."]}, "run_times": {"this_property": ["HSE06 single point with band energies, 2 runs (40 atoms, 12 k-points): 43 s (bands at 3 k-points) and 45 s (bands at 7 k-points) on 16 vCPUs (AMD EPYC).", "HSE06+SOC single point with band energies (40 atoms, 12 k-points, bands at 3 k-points): 7.4 min on 32 vCPUs (Intel Xeon).", "Together these used 4.4 vCPU-hours."]}}